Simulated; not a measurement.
{"title": "F• breaking the Si–C back bond of (*C)₃SiF, from the Si side, on 4H-SiC(0001), with one F on each top Si atom", "sort": "a radical's attack on a back bond", "process": "chemical etching, by neutral molecules or atoms in a vacuum, with no ions, light or solvent", "equation": "(*C)₃SiF + F(g) → (*C)₂SiF₂ + *C•", "notation": "A star marks an atom that is bound to the rest of the solid, a dot a dangling bond, and (g) one molecule or atom in the gas.", "surface": "4H-SiC(0001), with one F on each top Si atom. It was made from the H-ended face, with F in place of each H.", "molecules": ["F, fluorine atom"], "series": [{"series": "A radical breaks one of a surface atom's bonds (the surface: 4H-SiC(0001), with one F on each top Si atom; the site: 1; the bond: to *C (a back bond); the atom's end groups: F; the atom's bonds to the solid: 3; the atom that the radical attacks: the reacting one)", "what_changes": "the etchant", "here": "F"}, {"series": "A radical breaks one of a surface atom's bonds (the etchant: F; the atom's end groups: F; the atom's bonds to the solid: 3; the atom that the radical attacks: the reacting one; the kind of bond: one to the solid)", "what_changes": "the surface and its site, and where an atom has unlike bonds the one that breaks", "here": "4H-SiC(0001), with one F on each top Si atom; site 1; (*C)₃SiF; bond to *C (a back bond)"}, {"series": "A radical breaks one of a surface atom's bonds (the etchant: F; the surface: 4H-SiC(0001), with one F on each top Si atom; the site: 1; the atom's end groups at first: F; the atom that the radical attacks: the reacting one; the kind of bond: one to the solid; the earlier steps' gas: F₂)", "what_changes": "the number of earlier steps on that atom", "here": "0, (*C)₃SiF, bond to *C (a back bond)"}], "method": {"slab": "The slab was cut from the bulk crystal, with 4 bilayers and an H-capped back. The lowest bilayer and its H are held. For this record DFT relaxed all but the 36 held atoms of the slab's 120 (Si₄₈C₄₈H₁₂F₁₂), in a periodic cell of 10.65 by 10.65 Å at 120° (0.98 nm²) that is 27.5 Å high.", "dft": "Plane-wave PAW DFT, with a cutoff of 570 eV (around which the plane waves fade out), the Γ point alone, Gaussian smearing of 0.01 eV and a dipole correction. Each gas is one molecule in a box, at the same cutoff. Structures were converged on r²SCAN+rVV10's own forces, to 0.03 eV/Å unless a doubt says otherwise, by our optimiser, in which a learned potential only chooses the next point. Each energy is then a single point with a search for lower electronic states, magnetic ones included. The values in HSE06-D3(BJ), rev-vdW-DF2 and RPBE are such single points on r²SCAN+rVV10's structures, and not those methods' own minima or saddles. RPBE has no dispersion term, so can put a state that dispersion binds, as it does a large adsorbed molecule, far too high.", "search": "Paths were searched with the potential PET-MAD (PET-MAD-S 1.6, learned from r²SCAN without spin), with D3(BJ) added. From 3 choices of reacting atoms it relaxed 125 poses with the bonds half made, tried to climb from 21 of them to saddles, and drove the bonds from 26 other starts, and found 30 paths, repeats included. The lowest paths, if any, were then tried in DFT. Each saddle has a negative curvature in DFT, and was followed down on both sides. A lower path, or another reaction altogether, may exist. Any barrier between the gas and the path's start wasn't searched for in DFT. Beside those counts, a second search from 35 new starts, with another learned potential, offered DFT no further path. Paths that begin after some other reaction were refused. The lowest product was also sought by a second search, from new starts. Products with no other broken bond were also sought from every side of the bond. The searches for paths gave DFT none of this step. In a further try DFT led the etchant to the bond along 5 open lines, which PET-MAD had helped to choose. On a line, one of the etchant's atoms was held near points 0.2 Å apart while the rest relaxed roughly, and was then let go. Saddles were sought freely from the humps of any line that ended as asked. Of 5 starts, 4 gave the step's new bonds with no other change, and 1 took the etchant to another atom or bond. On 2 lines of the former, the saddle that was found led elsewhere. The path that is given came from that try.", "clusters": "A value “on a cluster” is the slab's in HSE06-D3(BJ), plus the named method's less HSE06-D3(BJ)'s on C6H21F4Si6, which is cut from each structure around the reacting atoms, with H on its 21 cut bonds. A gas is its own cluster. Those runs are the DFT code's, all-electron and scalar-relativistic, with the functionals in x2c-TZVPPall with added diffuse functions, and with no counterpoise correction. Whatever the cluster leaves out, such as most of a molecule's binding by dispersion, stays the hybrid's. As a test of the cut, the change from r²SCAN+rVV10 to HSE06-D3(BJ) in the barrier differs by 0.05 eV between cluster and slab, or 12% of that value.", "zero_point_terms": "They are harmonic, from the vibrations of 9 atoms at and around the reacting bonds, with all the others held.", "warnings": "The optimiser's points go through the program's interface for dynamics, which can warn of a trajectory's energy whenever the search jumps to an unrelated structure. A real change of electronic state at a given structure shows against its single point, and is then listed as a doubt."}, "known_errors": ["For five abstractions of H from silanes and germane by H or Br atoms in the gas, whose measured activation energies are 0.03 to 0.22 eV, r²SCAN+rVV10 and HSE06-D3(BJ) gave no barrier, and CCSD(T) on r²SCAN+rVV10's paths was 67% too low, so all missed our mark. The highest step of one atom's removal didn't predict the measured activation energies of eight whole etches of Si and SiO₂, and missed our mark. Three of those, all by halogens or their atoms, had a stage for which no path to a stable product was found, and the other five were off by 0.8 eV on average (about 80%).", "In a random 44 steps with a whole barrier, a harder search from another seed moved that by a mean 0.04 eV (3%), and lowered no highest saddle by over 0.05 eV, but in two it found only a barrier 0.3 or 0.5 eV (5 or 48%) higher. Of eight with a partial or stray path, it lowered one by 1.05 eV (75% of those barriers' mean). Of 11 with no barrier, it gave a saddle in one. ", "Energies are electronic ones, extrapolated to no smearing, with no zero-point, thermal or entropy terms and no spin–orbit coupling. They hold for this slab and coverage, and the slab's size wasn't varied for this case.", "A radical's barrier depends on the side from which it comes, and even a harder search can miss the best side. "], "doubts": ["Semilocal DFT spreads an unpaired electron too widely, which usually lowers a radical's barriers, and can remove them."], "reacting_bonds": {"mechanism_searched": "The radical binds to the reacting Si atom, and the bond parts. An attack on the bond's other atom is another step.", "site_and_mechanism": "directly", "bonds_to_form": ["Si85–F121"], "bonds_to_break": ["Si85–C73"]}, "outcome": "One saddle was found on the path. A free etchant may well be drawn to another atom first.", "values": [{"quantity": "barrier", "definition": "The energy of the saddle less that of the path's start.", "eV": {"r²SCAN+rVV10": 0.39, "HSE06-D3(BJ)": 0.79, "rev-vdW-DF2": 0.15, "RPBE": 0.64, "ωB97M-V on a cluster": 0.78}, "agreement": "The slab's 3 methods with dispersion span 0.64 eV, or 164% of r²SCAN+rVV10's value.", "zero_point_term_to_add_eV": {"r²SCAN+rVV10": 0.0}}, {"quantity": "saddle's energy from the gas", "definition": "The energy of the saddle less that of the reactants apart. It's negative where the saddle lies below the gas's level.", "eV": {"r²SCAN+rVV10": 0.31, "HSE06-D3(BJ)": 0.75, "rev-vdW-DF2": 0.04, "RPBE": 0.64, "ωB97M-V on a cluster": 0.75}, "agreement": "The slab's 3 methods with dispersion agree on the sign, and span 0.71 eV, or 229% of r²SCAN+rVV10's value. RPBE, without dispersion, has the same sign as r²SCAN+rVV10.", "zero_point_term_to_add_eV": {"r²SCAN+rVV10": 0.01}}, {"quantity": "reverse barrier", "definition": "The energy of the saddle less that of the path's end.", "eV": {"r²SCAN+rVV10": 1.87, "HSE06-D3(BJ)": 1.86, "rev-vdW-DF2": 1.58, "RPBE": 1.42, "ωB97M-V on a cluster": 1.96}, "agreement": "The slab's 3 methods with dispersion span 0.29 eV, or 16% of r²SCAN+rVV10's value.", "zero_point_term_to_add_eV": {"r²SCAN+rVV10": -0.05}}, {"quantity": "adsorption energy", "definition": "The energy of the path's start less that of the reactants apart. It's negative where the gas binds, before it reacts. Only places near the reacting sites were searched.", "eV": {"r²SCAN+rVV10": -0.08, "HSE06-D3(BJ)": -0.04, "rev-vdW-DF2": -0.12, "RPBE": 0.0, "ωB97M-V on a cluster": -0.04}, "agreement": "The slab's 3 methods with dispersion agree on the sign, and span 0.08 eV.", "zero_point_term_to_add_eV": {"r²SCAN+rVV10": 0.01}}, {"quantity": "reaction energy", "definition": "The energy of the path's end less that of the reactants apart. It's negative where the step releases energy. The product is the minimum in which this path ends, and may not be the lowest.", "eV": {"r²SCAN+rVV10": -1.56, "HSE06-D3(BJ)": -1.11, "rev-vdW-DF2": -1.54, "RPBE": -0.78, "ωB97M-V on a cluster": -1.22}, "agreement": "The slab's 3 methods with dispersion agree on the sign, and span 0.45 eV, or 29% of r²SCAN+rVV10's value. RPBE, without dispersion, has the same sign as r²SCAN+rVV10.", "zero_point_term_to_add_eV": {"r²SCAN+rVV10": 0.06}}], "rate_constants": {"about": "log₁₀ of rates in s⁻¹ over one saddle at one site, by harmonic transition-state theory. Each takes its method's energies, and r²SCAN+rVV10's quantum vibrations of the atoms that the zero-point terms cover, with those under 50 cm⁻¹ raised to that. The spread is that of the methods with dispersion. It isn't the whole error, since tunnelling, other paths, anharmonic motion and the other atoms' entropy are left out. None is given where a barrier is too low for the theory, or from a molecule that the method binds by under 3kT. They haven't been checked against measurements, and aren't rates of growth or etching.", "tables": [{"of": "From the gas over the saddle. It's for a free site and an ideal gas at 1 Torr, and holds while adsorbed molecules mostly desorb again. None is given where they would mostly fill the site.", "rates": [{"celsius": 25, "log10_per_second": {"r²SCAN+rVV10": -1.6, "HSE06-D3(BJ)": -9.0, "rev-vdW-DF2": 3.0, "RPBE": -7.2, "ωB97M-V on a cluster": -9.0}, "spread_in_decades": 12.0}, {"celsius": 250, "log10_per_second": {"r²SCAN+rVV10": 0.7, "HSE06-D3(BJ)": -3.5, "rev-vdW-DF2": 3.3, "RPBE": -2.5, "ωB97M-V on a cluster": -3.5}, "spread_in_decades": 6.8}, {"celsius": 600, "log10_per_second": {"r²SCAN+rVV10": 2.0, "HSE06-D3(BJ)": -0.5, "rev-vdW-DF2": 3.6, "RPBE": 0.1, "ωB97M-V on a cluster": -0.5}, "spread_in_decades": 4.1}]}, {"of": "From the path's start over the saddle. The molecule can desorb instead, so this doesn't rank gases by how readily they react.", "rates": [{"celsius": 25, "log10_per_second": {"r²SCAN+rVV10": null, "HSE06-D3(BJ)": null, "rev-vdW-DF2": 8.8, "RPBE": null, "ωB97M-V on a cluster": null}}]}, {"of": "Backwards from the path's end over the saddle.", "rates": [{"celsius": 25, "log10_per_second": {"r²SCAN+rVV10": -18.0, "HSE06-D3(BJ)": -17.8, "rev-vdW-DF2": -13.1, "RPBE": -10.4, "ωB97M-V on a cluster": -19.6}, "spread_in_decades": 6.5}, {"celsius": 250, "log10_per_second": {"r²SCAN+rVV10": -4.6, "HSE06-D3(BJ)": -4.5, "rev-vdW-DF2": -1.8, "RPBE": -0.2, "ωB97M-V on a cluster": -5.5}, "spread_in_decades": 3.7}, {"celsius": 600, "log10_per_second": {"r²SCAN+rVV10": 2.6, "HSE06-D3(BJ)": 2.6, "rev-vdW-DF2": 4.2, "RPBE": 5.2, "ωB97M-V on a cluster": 2.0}, "spread_in_decades": 2.2}]}]}, "notes": ["A separate search over sites and conformers found no product of this equation alone that lies more than 0.05 eV below this path's."], "states": {"about": "All of these are r²SCAN+rVV10's, unless a key names another method. An atom's number is its place in the cell, and a bonded neighbour is any atom within about 1.3 times the sum of the covalent radii, which at a saddle can be a mere contact. Energies count from the surface before the step, with any arriving gas far away. An imaginary wavenumber is from DFT's curvature along a direction that the optimiser's model gave, so its size is a lower limit. Atoms' moments are Hirshfeld's. A slab's gap and edges are those of the whole thin slab at its k-points, surface states and underside included, so they aren't the material's own. The dipole is the whole cell's, and is positive where its positive end is on top.", "in_order": [{"state": "the surface before the step", "is": "a minimum", "lengths_Å": {"Si85–C73": 1.87}, "bonded_neighbours_Å": {"C73": "Si89 1.87, Si88 1.87, Si85 1.87, Si61 1.89", "Si85": "F109 1.58, C83 1.87, C73 1.87, C82 1.87"}, "bader_charges_e": {"C73": -2.91, "Si85": 3.05}, "gap_eV": {"r²SCAN+rVV10": 2.78, "HSE06-D3(BJ)": 3.37}, "band_edges_from_the_vacuum_eV": {"r²SCAN+rVV10": {"highest_filled": -8.5, "lowest_empty": -5.72}, "HSE06-D3(BJ)": {"highest_filled": -9.09, "lowest_empty": -5.72}}, "dipole_e_Å": -2.34}, {"state": "the arriving gas", "is": "an atom of F", "bonded_neighbours_Å": {"F121": "none"}, "bader_charges_e": {"F121": 0.0}, "moments_muB": {"molecule": 1.0, "F121": 1.0}}, {"state": "the path's start", "is": "a minimum", "energy_eV": -0.08, "lengths_Å": {"Si85–F121": 3.9, "Si85–C73": 1.87}, "bonded_neighbours_Å": {"C73": "Si85 1.87, Si89 1.87, Si88 1.87, Si61 1.89", "Si85": "F109 1.58, C82 1.87, C83 1.87, C73 1.87", "F121": "none"}, "bader_charges_e": {"C73": -2.91, "Si85": 3.05, "F121": -0.01}, "moments_muB": {"cell": 1.0, "F121": 0.98}, "gap_eV": {"r²SCAN+rVV10": 0.59, "HSE06-D3(BJ)": 2.15}, "dipole_e_Å": -2.36}, {"state": "the saddle", "is": "a saddle", "energy_eV": 0.31, "lengths_Å": {"Si85–F121": 2.5, "Si85–C73": 1.89}, "angles_deg": {"C73–Si85–F121": 150}, "imaginary_wavenumber_per_cm": 210, "bonded_neighbours_Å": {"C73": "Si88 1.87, Si61 1.87, Si89 1.88, Si85 1.89", "Si85": "F109 1.60, C83 1.87, C73 1.89, C82 1.89", "F121": "none"}, "bader_charges_e": {"C73": -2.89, "Si85": 3.04, "F121": -0.29}, "moments_muB": {"cell": 1.0, "F121": 0.64}, "gap_eV": {"r²SCAN+rVV10": 0.1, "HSE06-D3(BJ)": 0.81}, "dipole_e_Å": -2.41}, {"state": "the path's end", "is": "a minimum", "energy_eV": -1.56, "lengths_Å": {"Si85–F121": 1.6, "Si85–C73": 2.74}, "bonded_neighbours_Å": {"C73": "Si89 1.84, Si88 1.84, Si61 1.84", "Si85": "F109 1.58, F121 1.60, C83 1.87, C82 1.87", "F121": "Si85 1.60"}, "bader_charges_e": {"C73": -2.31, "Si85": 3.12, "F121": -0.85}, "moments_muB": {"cell": 1.0, "C73": 0.52}, "gap_eV": {"r²SCAN+rVV10": 1.4, "HSE06-D3(BJ)": 2.04}, "dipole_e_Å": -2.31}]}, "structures": {"about": "Positions in Å of the reacting groups and the atoms that hold them, with the vacuum along +z. The minima and saddles are r²SCAN+rVV10's. The slab is periodic in its plane, so two bonded atoms may be printed a cell apart.", "the path's start": "Si61 -0.89 4.61 12.76; C73 -0.89 4.61 14.66; C82 -3.55 3.07 14.66; C83 -3.55 6.15 14.66; Si85 -2.66 4.61 15.25; Si88 0.00 3.07 15.26; Si89 0.00 6.15 15.26; F109 -2.66 4.62 16.84; F121 -3.25 3.61 18.97", "the saddle": "Si61 -0.88 4.61 12.75; C73 -0.87 4.61 14.63; C82 -3.55 3.08 14.72; C83 -3.56 6.15 14.69; Si85 -2.64 4.63 15.29; Si88 0.00 3.08 15.25; Si89 0.01 6.15 15.25; F109 -2.25 4.79 16.84; F121 -4.25 4.28 17.18", "the path's end": "Si61 -0.86 4.61 12.73; C73 -0.62 4.61 14.56; C82 -3.59 3.07 14.74; C83 -3.59 6.15 14.74; Si85 -3.12 4.61 15.68; Si88 0.04 3.04 15.27; Si89 0.04 6.18 15.27; F109 -1.86 4.61 16.65; F121 -4.16 4.61 16.89"}, "notes_on_the_results": {"doubts": ["It ends on a hexagonally stacked bilayer, which is one of this polytype's two sorts of terrace."]}, "run_times": ["r²SCAN+rVV10 relaxation, with the learned potential PET-MAD choosing the steps, 11 runs (120 to 121 atoms): 36 to 2,063 s each on 16 vCPUs (Intel Xeon).", "r²SCAN+rVV10 single point, with a search for lower electronic states, 14 runs (120 to 121 atoms): 54 to 482 s each on 16 vCPUs (AMD EPYC, AMD EPYC 9755, Intel Xeon).", "search for the step's paths with the learned potential PET-MAD and D3(BJ), 2 runs (121 atoms): 1,938 to 5,061 s each on 16 vCPUs (AMD EPYC).", "starts for a second search with the learned potential PET-MAD and D3(BJ), 2 runs (121 atoms): 194 to 343 s each on 8 vCPUs (AMD EPYC, Intel Xeon).", "searches for saddles and their ends with a learned potential, and not DFT, 2 runs (121 atoms): 68 to 80 s each on one shared H100.", "r²SCAN+rVV10 relaxation of a molecule in the DFT code, with the learned potential PET-MAD choosing the steps (1 atoms): 19 s on 8 vCPUs (AMD EPYC).", "r²SCAN+rVV10 single point of a molecule in the DFT code, with a search for lower electronic states (1 atoms): 22 s on 8 vCPUs (AMD EPYC).", "r²SCAN+rVV10 search for saddles and their ends in the DFT code, with the learned potential PET-MAD choosing the steps, 2 runs (121 atoms): 2,178 to 12,330 s each on 16 vCPUs (Intel Xeon).", "search for the lowest product with the learned potential PET-MAD and D3(BJ), 2 runs (121 atoms): 191 to 214 s each on 16 vCPUs (AMD EPYC).", "rev-vdW-DF2 single point of a molecule in the DFT code, with a search for lower electronic states (1 atoms): 17 s on 8 vCPUs (AMD EPYC).", "RPBE single point of a molecule in the DFT code, with a search for lower electronic states (1 atoms): 8 s on 8 vCPUs (AMD EPYC).", "HSE06-D3(BJ) single point of a molecule in the DFT code, with a search for lower electronic states (1 atoms): 10 s on 8 vCPUs (AMD EPYC).", "ωB97M-V single point of a molecule in the DFT code, with a search for lower electronic states (1 atoms): 30 s on 8 vCPUs (AMD EPYC).", "rev-vdW-DF2 single point, with a search for lower electronic states, 4 runs (120 to 121 atoms): 40 to 95 s each on 16 vCPUs (AMD EPYC, Intel Xeon).", "RPBE single point, with a search for lower electronic states, 4 runs (120 to 121 atoms): 24 to 60 s each on 16 vCPUs (AMD EPYC, Intel Xeon).", "HSE06-D3(BJ) single point, with a search for lower electronic states, 4 runs (120 to 121 atoms): 13 to 18 s each on one H100.", "ωB97M-V single point, with a search for lower electronic states, 2 runs (120 to 121 atoms): 25 to 26 s each on one H100.", "r²SCAN+rVV10 force constants by finite differences in the DFT code, 7 runs (120 to 121 atoms): 203 to 1,371 s each on 16 vCPUs (AMD EPYC, Intel Xeon).", "r²SCAN+rVV10 force constants by finite differences in the DFT code (1 atoms): 24 s on 8 vCPUs (AMD EPYC).", "search for open lines to the bond with the learned potential PET-MAD and D3(BJ) (121 atoms): 622 s on 16 vCPUs (AMD EPYC).", "r²SCAN+rVV10 search for a direct attack in the DFT code, with the learned potential PET-MAD choosing the steps, 5 runs (121 atoms): 794 to 2,614 s each on 16 vCPUs (AMD EPYC, Intel Xeon).", "first guesses at the step's saddles with the learned potential PET-MAD and D3(BJ) (121 atoms): 246 s on 16 vCPUs (AMD EPYC).", "relaxations with a learned potential, and not DFT (121 atoms): 23 s on one shared H100.", "checks of the proposed structures with the learned potential PET-MAD and D3(BJ) (121 atoms): 23 s on 8 vCPUs (AMD EPYC).", "search for an intact product with the learned potential PET-MAD and D3(BJ) (121 atoms): 363 s on 16 vCPUs (AMD EPYC).", "rev-vdW-DF2 single points on 3 structures in the DFT code, with a search for lower electronic states (121 atoms): 317 s on 16 vCPUs (AMD EPYC).", "RPBE single points on 3 structures in the DFT code, with a search for lower electronic states (121 atoms): 222 s on 16 vCPUs (Intel Xeon).", "HSE06-D3(BJ) single points on 3 structures in the DFT code, with a search for lower electronic states (121 atoms): 46 s on one H100.", "single points of a molecule or a capped cluster in HSE06-D3(BJ), ωB97M-V, r²SCAN+rVV10, in a triple-zeta basis, in the DFT code, 5 runs (1 to 37 atoms): 3 to 1,929 s each on 8 vCPUs (AMD EPYC, Intel Xeon)."]}